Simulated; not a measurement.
{"formula": "Lu2O3", "space_group": "Ia-3", "property": "point defect", "of": {"defect": "interstitial O"}, "method": {"name": "r²SCAN supercell at one k-point, searched from several starting structures in PBEsol, corrected for its size, and set against HSE06's band edges", "program": "VASP 6.6.1, with our DFT code for the band edges and the permittivity, and pydefect 0.10.1 for the correction", "known_error": "This sort of defect wasn't checked systematically, but donors' levels deeper than 0.1 eV were 0.4 eV from measured ones on average, and anion vacancies' 0.6 eV; formation energies were 0.5 eV off for Schottky and Frenkel pairs, nearly all in halides, and a like calculation of neutral oxygen vacancies was 0.8 eV off."}, "notes": ["Each charge's spin was chosen at a k-point that splits degenerate levels, and in PBEsol unless another came close there, so a higher one may be the true one. Only its likeliest places were calculated, so a lower one may have been missed. Only the nearest neighbours are listed, so longer bonds may be left out.", "The remaining notes are on the crystal's structure and ground state.", "The gap in r²SCAN is typically 20 to 30% too narrow, by our tests."], "caution": "Some of these results are doubtful; see the notes after them.", "structure": {"cell": {"a": 10.359}, "sites": [["Lu", "8a", 0, 0, 0], ["Lu", "24d", 0.2831, 0, 0.25], ["O", "48e", 0.0975, 0.1417, 0.6299]], "relaxed_in": "r²SCAN", "starting_structure": "a calculated one from the Materials Project"}, "values": {"stable_charges": null, "transition_levels": null, "formation_energy_with_fermi_level_at_valence_band_top_eV": null, "formation_energy_with_fermi_level_in_mid_gap_eV": null}, "ground_state": {"method": "r²SCAN", "program": "our DFT code", "energy_above_hull_meV_per_atom": 0, "magnetic_order": "none"}, "notes_on_the_results": {"notes": ["Charges from 0 to −2 were calculated, in a supercell of 80 atoms whose images lie 10.4 Å apart. There, at one mean-value k-point, away from Γ, VASP relaxed 13 defect structures with PBEsol, and then, with r²SCAN, the best at each charge that the defect held. A relaxation stops, often at its first step in the second functional, once it is predicted to gain under 4 meV more in the first or 8 meV in the second, and that gain is counted. One that runs out of steps may have up to 50 meV left. The size correction (after Kumagai and Oba) uses a static permittivity of 12.6.", "The band edges are HSE06's, by our DFT code, 5.4 eV apart. Aligned by the mean electrostatic potential, HSE06's valence-band top lies 0.98 eV below r²SCAN's, and its conduction-band bottom 0.27 eV above r²SCAN's, whose gap is 4.10 eV with the supercell's settings. Unless it is said below, a deep level stays put while those edges move, so its depth changes by that edge's shift.", "The defect's levels aren't settled, since r²SCAN puts Lu's 4f levels so high that they make much of the valence-band top, and would take a hole that belongs elsewhere.", "What follows is what came out all the same, and none of it is settled. As the Fermi level rises through the gap, the defect's charge goes from 0 to −2. (0/−2) lies 1.87 eV above the valence-band top and 3.48 eV below the conduction-band bottom. It takes more than one electron at once, but there the charge −1 lies 0.01 eV higher, so near that a negative U isn't shown.", "At a charge of −2, it has 4 Lu at 2.17 Å and 6 O at 2.56 to 2.62 Å. At a charge of 0, it has 1 O at 1.51 Å.", "Formation energy, not settled: 0.69 eV with the Fermi level in mid-gap (2.29 eV at the valence-band top and −4.67 eV at the conduction-band bottom), under the conditions of growth that favour the defect most, with a chemical potential, counted from the element at 0 K, of −1.10 eV for O, in equilibrium with O₂ gas at 1000 K and 1 bar. Under the conditions that favour it least, it costs 5.33 eV more. Where the energy is below zero, the defect would form until it had moved the Fermi level.", "At a charge of 0 the defect can capture an electron from the conduction-band bottom, which frees 3.47 eV. Its luminescence isn't settled, since its levels aren't, so these numbers are only for information. The atoms then rearrange, by 22.3 amu^½ Å in mass-weighted distance, and give 3.85 eV to phonons, which is more than that, so it gives off no light. Of that relaxation, 0.22 eV is the correction for the cell's size, mostly for the ions' polarisation beyond it. The motion and its forces are only those within the cell. An atom moves by 1.5 Å or more, so that distance is too long if a like site lies nearer. By the forces that set off that motion, the phonons' mean energy is 40 meV, and so the Huang–Rhys factor is 97. The two states' parabolas cross 0.01 eV up, which is the classical barrier to capture without light. Any error in HSE06's gap passes into these energies. This capture is at the level (0/−1), 1.89 eV above the valence-band top and 3.47 eV below the conduction-band bottom. That isn't among the levels above, since the state at a charge of −1 misses being stable by 0.01 eV where it comes nearest. In that state, with one unpaired electron and 48% of the atoms' spin on one O, it has 4 Lu at 2.22 to 2.32 Å and 6 O at 2.41 to 2.60 Å.", "No run was made at a positive charge, since the search stops where PBEsol shows no level of the defect's own for more holes, so such a state isn't ruled out.", "The remaining notes are on the crystal's structure and ground state.", "Only estimates put some other structures of this formula higher, so one may still be lower. They rest partly on a stored DFT result in our DFT code's r²SCAN+rVV10, shifted by a fit to the scale of our DFT code's r²SCAN, and partly on a structure that a learned potential relaxed, and DFT didn't."]}, "run_times": {"this_property": ["Our DFT code, r²SCAN single point (40 atoms, 3×3×3 k-mesh): 17 s on 4 vCPUs (AMD EPYC).", "Our DFT code, HSE06 single point with band energies (40 atoms, 3×3×3 k-mesh, bands at 3 k-points): 3.6 min on 32 vCPUs (AMD EPYC).", "Our DFT code, r²SCAN single point with band energies (40 atoms, 32 k-points, bands at 4 k-points): 18 s on 4 vCPUs (AMD EPYC).", "Our DFT code, r²SCAN DFPT Γ-point phonons, permittivity and Born charges with their ground state (40 atoms, 3×3×3 k-mesh, further k-points of its own for the field's response): 3.4 min on 16 vCPUs (AMD EPYC).", "pydefect, finite-size charge corrections, 9 runs: 2 to 3 s each on 4 vCPUs, summing to 25 s.", "Its runs, timed or not, include those on the perfect crystal, and any on an element, but not those behind its hull of competing phases."]}}